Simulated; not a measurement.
{"material": "amorphous Sc₀.₉Si₀.₁O₁.₅₅ on Si₃Ge", "family": "amorphous insulators on silicon, germanium and other cubic channels", "design": {"channel": "Si3Ge", "host": "Sc", "guest": "Si", "share": 0.1, "nitrogen": 0}, "what": "one periodic stack of amorphous Sc₀.₉Si₀.₁O₁.₅₅ and Si₃Ge(001), with two interfaces", "formula": "Sc44Ge24O92Si69", "method": "A stack is periodic, with two abrupt interfaces on Si₃Ge(001), and has no native oxide, interlayer, hydrogen or fixed charge. The insulator has just enough extra anions to take the electrons of the faces' cut bonds. The channel is an unstrained, ordered cell of eight atoms, and not a random alloy. The insulator was melted and quenched between the faces by the learned potential PET-MAD, with every mass set to 25 u, under restraints that keep the channel whole, its back bonds free of anions, the anions apart and the film unpolarised. Then r²SCAN relaxed it for up to about eight steps at one k-point, with the channel's inner planes held, and lined up the two sides by the potentials at their atoms. The insulator's edges are medians over 6 cells of the glass alone, which PET-MAD quenched and r²SCAN relaxed. They are from PBE0 with 1/ε∞ of exact exchange, in one snapshot of PET-MAD's zero-point and 300 K vibrations. The channel's edges are HSE06's at r²SCAN's lattice, with the valence edge raised as spin–orbit coupling raises r²SCAN's. The code is our DFT code, but for the channel's lattice and spin–orbit shift and the glass's ε∞, which are VASP's.", "check_against_measurements": {"summary": "This method failed its check, against internal photoemission from one group on 12 channels and photoemission from seven groups on silicon. Between channels, a change in the insulator's conduction edge over the channel's valence edge was 0.68 eV off (root mean square), where 0.5 was allowed and predicting no change gives 0.70. A change of insulator was 0.69 eV off for electrons, against 0.64, and 0.87 for holes, against 0.92. Without silica, both were about twice as far off as predicting no change. Against internal photoemission, the conduction edges of insulators other than silica lay 0.5 eV too low on silicon, on average, and 0.5 eV too high on germanium. Barriers for holes were 0.7 eV too high on average, and Al₂O₃'s and HfO₂'s on silicon 0.9 to 2.3 eV too high. Nine of the alloy channels weren't compared, SiGe among them. The channel's gap, which the barrier for electrons subtracts, is unchecked, as are the density, the permittivity and the bonds.", "properties": {}}, "caveats": ["The potential feels no long-range field, and it sets where the ions near the interface end up, and so the interface's dipole. Melting eight pairs again in r²SCAN moved their mean barriers by up to 0.7 eV, and the standard errors leave that out.", "A stack has a gap if r²SCAN gives it over 0.3 eV at its one k-point. The others are averaged in, and the mean is unsound if they are the majority.", "By our own rule, a cell is partly crystallised if its cations' strongest Bragg peak is over half a perfect crystal's. Glassy ones have 0.15 to 0.4 of it, and some lie between.", "The hybrid's gaps of these glasses can miss those of real films by about 2 eV either way. Silica's is 9.9 eV against a measured 8.9 (Afanas'ev and Stesmans, 2000)."], "against_photoemission": "This very pair wasn't compared. In the check's Sc₂O₃ on Si, the insulator's conduction edge over the channel's valence edge is 0.33 eV below one group's measured value, and the barrier for holes is 0.51 eV above what follows from that group's gap of the insulator. This design may miss by another amount.", "this_stack": {"electron_barrier_ev": 2.274, "hole_barrier_ev": 2.975, "r2scan_gap_at_one_k_point_ev": 1.064}, "mean_of_all_stacks": {"electron_barrier_ev": 2.053, "hole_barrier_ev": 3.197, "percent_with_a_gap": 100.0}, "partly_crystallised": false, "strongest_bragg_peak_of_the_cations": 0.186, "mean_atom_of_the_channel_faces": {"bonds_to_insulator_anions": 2.0, "bonds_to_insulator_cations": 0.0, "bonds_along_the_face": 0.0, "share_with_under_four_bonds": 0.0}, "largest_force_left_ev_angstrom": 0.131, "quench_ps": 13.8, "structure_from_learned_potential": {"lattice_angstrom": [[10.99, 0.0, 0.0], [0.0, 10.99, 0.0], [0.0, 0.0, 31.822]], "sites_fractional": [["Si", 0.9825, 0.989, 0.4355], ["Si", 0.2836, 0.2842, 0.4366], ["Si", 0.0205, 0.5312, 0.4379], ["Si", 0.2365, 0.7282, 0.4419], ["Si", 0.5226, 0.9956, 0.4225], ["Si", 0.7263, 0.2041, 0.4375], ["Si", 0.4872, 0.4969, 0.4364], ["Si", 0.7882, 0.7706, 0.4277], ["Ge", 0.123, 0.3761, 0.3955], ["Si", 0.3792, 0.1303, 0.3917], ["Ge", 0.1308, 0.8743, 0.3958], ["Si", 0.3782, 0.6329, 0.3925], ["Ge", 0.6305, 0.3724, 0.3967], ["Si", 0.8761, 0.1249, 0.3903], ["Ge", 0.6428, 0.868, 0.3821], ["Si", 0.8955, 0.6307, 0.3877], ["Si", 0.0017, 0.2523, 0.3482], ["Ge", 0.2518, 0.0035, 0.3482], ["Si", 0.0096, 0.7575, 0.3452], ["Ge", 0.2509, 0.5024, 0.348], ["Si", 0.5038, 0.2535, 0.3475], ["Ge", 0.7591, 0.0071, 0.3422], ["Si", 0.4995, 0.748, 0.3452], ["Ge", 0.755, 0.5011, 0.3487], ["Si", 0.1236, 0.1264, 0.3022], ["Si", 0.3764, 0.3736, 0.3022], ["Si", 0.1236, 0.6264, 0.3022], ["Si", 0.3764, 0.8736, 0.3022], ["Si", 0.6236, 0.1264, 0.3022], ["Si", 0.8764, 0.3736, 0.3022], ["Si", 0.6236, 0.6264, 0.3022], ["Si", 0.8764, 0.8736, 0.3022], ["Si", 0.9986, 0.0014, 0.26], ["Si", 0.2514, 0.2486, 0.26], ["Si", 0.9986, 0.5014, 0.26], ["Si", 0.2514, 0.7486, 0.26], ["Si", 0.4986, 0.0014, 0.26], ["Si", 0.7514, 0.2486, 0.26], ["Si", 0.4986, 0.5014, 0.26], ["Si", 0.7514, 0.7486, 0.26], ["Ge", 0.1236, 0.3736, 0.2168], ["Si", 0.3764, 0.1264, 0.2168], ["Ge", 0.1236, 0.8736, 0.2168], ["Si", 0.3764, 0.6264, 0.2168], ["Ge", 0.6236, 0.3736, 0.2168], ["Si", 0.8764, 0.1264, 0.2168], ["Ge", 0.6236, 0.8736, 0.2168], ["Si", 0.8764, 0.6264, 0.2168], ["Si", 0.9986, 0.2486, 0.1727], ["Ge", 0.2514, 0.0014, 0.1727], ["Si", 0.9986, 0.7486, 0.1727], ["Ge", 0.2514, 0.5014, 0.1727], ["Si", 0.4986, 0.2486, 0.1727], ["Ge", 0.7514, 0.0014, 0.1727], ["Si", 0.4986, 0.7486, 0.1727], ["Ge", 0.7514, 0.5014, 0.1727], ["Si", 0.1236, 0.1264, 0.1295], ["Si", 0.3764, 0.3736, 0.1295], ["Si", 0.1236, 0.6264, 0.1295], ["Si", 0.3764, 0.8736, 0.1295], ["Si", 0.6236, 0.1264, 0.1295], ["Si", 0.8764, 0.3736, 0.1295], ["Si", 0.6236, 0.6264, 0.1295], ["Si", 0.8764, 0.8736, 0.1295], ["Si", 0.9984, 0.0012, 0.0859], ["Si", 0.2501, 0.2516, 0.0907], ["Si", 0.9972, 0.5025, 0.0872], ["Si", 0.2501, 0.751, 0.0834], ["Si", 0.4978, 0.002, 0.0873], ["Si", 0.7502, 0.2501, 0.0849], ["Si", 0.4968, 0.5053, 0.0848], ["Si", 0.7501, 0.7478, 0.0901], ["Ge", 0.1244, 0.3708, 0.0477], ["Si", 0.3713, 0.1336, 0.0476], ["Ge", 0.1132, 0.8703, 0.0392], ["Si", 0.3819, 0.6352, 0.038], ["Ge", 0.6183, 0.3724, 0.0408], ["Si", 0.8833, 0.133, 0.0417], ["Ge", 0.6234, 0.8668, 0.0476], ["Si", 0.8694, 0.6287, 0.0459], ["Si", 0.0256, 0.2412, 0.999], ["Ge", 0.2307, 0.0281, 0.0027], ["Si", 0.9629, 0.7596, 0.9978], ["Ge", 0.2569, 0.4855, 0.0013], ["Si", 0.4687, 0.2674, 0.0001], ["Ge", 0.7634, 0.9824, 0.0044], ["Si", 0.5325, 0.7405, 0.9947], ["Ge", 0.737, 0.5173, 0.9975], ["O", 0.0941, 0.9288, 0.6423], ["Sc", 0.7712, 0.2445, 0.5458], ["Sc", 0.7051, 0.9062, 0.6702], ["Sc", 0.8975, 0.8887, 0.7685], ["O", 0.7891, 0.2764, 0.6095], ["O", 0.4754, 0.0153, 0.8802], ["O", 0.3772, 0.3766, 0.9821], ["O", 0.3616, 0.9856, 0.6014], ["Sc", 0.8974, 0.6288, 0.8399], ["Sc", 0.8715, 0.9387, 0.5181], ["O", 0.945, 0.5061, 0.4793], ["O", 0.1931, 0.062, 0.756], ["O", 0.7746, 0.5133, 0.6894], ["O", 0.0788, 0.3613, 0.6553], ["O", 0.2966, 0.7362, 0.8681], ["Sc", 0.5905, 0.5299, 0.6788], ["O", 0.2897, 0.9127, 0.699], ["O", 0.723, 0.7037, 0.4657], ["O", 0.7934, 0.483, 0.946], ["O", 0.617, 0.8618, 0.6149], ["O", 0.5736, 0.4362, 0.6206], ["O", 0.506, 0.2047, 0.9561], ["O", 0.8212, 0.7775, 0.6503], ["O", 0.6364, 0.189, 0.8618], ["Si", 0.7963, 0.1458, 0.7306], ["O", 0.141, 0.6146, 0.452], ["Sc", 0.4054, 0.3721, 0.9128], ["O", 0.4077, 0.3646, 0.7805], ["O", 0.0574, 0.689, 0.8205], ["Sc", 0.8062, 0.0915, 0.8334], ["O", 0.1115, 0.2745, 0.8208], ["O", 0.0549, 0.2731, 0.7298], ["Sc", 0.901, 0.4069, 0.725], ["O", 0.3956, 0.2405, 0.8672], ["Sc", 0.6868, 0.8269, 0.8283], ["O", 0.3878, 0.0892, 0.5185], ["Sc", 0.5005, 0.2471, 0.7456], ["O", 0.0235, 0.7877, 0.737], ["O", 0.2506, 0.7623, 0.5746], ["O", 0.8607, 0.8593, 0.9788], ["O", 0.0262, 0.5021, 0.875], ["O", 0.5592, 0.3624, 0.7019], ["O", 0.8694, 0.2407, 0.8663], ["O", 0.6137, 0.0994, 0.4474], ["O", 0.4941, 0.9048, 0.4618], ["O", 0.2475, 0.6567, 0.711], ["Sc", 0.0541, 0.1494, 0.7798], ["Sc", 0.6488, 0.2724, 0.6518], ["O", 0.9231, 0.8164, 0.5592], ["O", 0.1031, 0.5207, 0.5577], ["O", 0.3, 0.4573, 0.8726], ["Sc", 0.9596, 0.3702, 0.8357], ["O", 0.723, 0.9704, 0.7905], ["O", 0.8471, 0.0091, 0.7175], ["O", 0.6502, 0.1411, 0.7373], ["O", 0.7629, 0.9483, 0.8714], ["Sc", 0.474, 0.7364, 0.5909], ["O", 0.4089, 0.5759, 0.5615], ["Sc", 0.3077, 0.9187, 0.54], ["O", 0.6255, 0.6682, 0.5555], ["O", 0.9732, 0.3142, 0.5475], ["O", 0.5975, 0.7493, 0.8824], ["O", 0.7761, 0.4768, 0.8595], ["Sc", 0.4919, 0.0194, 0.9437], ["Sc", 0.8789, 0.1403, 0.6272], ["O", 0.1404, 0.9827, 0.5601], ["Sc", 0.118, 0.3579, 0.5914], ["Sc", 0.5547, 0.9838, 0.763], ["Sc", 0.7665, 0.7536, 0.5867], ["Sc", 0.7246, 0.3273, 0.8911], ["Sc", 0.3476, 0.5069, 0.7466], ["O", 0.8228, 0.704, 0.8926], ["O", 0.4182, 0.0961, 0.7246], ["O", 0.479, 0.6745, 0.6507], ["Sc", 0.5719, 0.4936, 0.5405], ["O", 0.8805, 0.0806, 0.56], ["O", 0.4385, 0.3287, 0.539], ["O", 0.9617, 0.0127, 0.8077], ["O", 0.3231, 0.0014, 0.9598], ["O", 0.4864, 0.1206, 0.8023], ["O", 0.7012, 0.8961, 0.5184], ["Sc", 0.2483, 0.616, 0.5382], ["O", 0.2457, 0.2495, 0.4857], ["O", 0.5711, 0.8717, 0.7118], ["O", 0.2745, 0.7648, 0.49], ["O", 0.5693, 0.4338, 0.9065], ["O", 0.823, 0.2444, 0.6927], ["O", 0.6327, 0.6393, 0.9755], ["Sc", 0.437, 0.83, 0.8633], ["Sc", 0.4284, 0.7553, 0.7019], ["Sc", 0.1931, 0.6052, 0.8529], ["O", 0.9776, 0.3318, 0.9639], ["O", 0.523, 0.5622, 0.4811], ["O", 0.6997, 0.0742, 0.6453], ["Sc", 0.5409, 0.0434, 0.6057], ["O", 0.0542, 0.1715, 0.6083], ["O", 0.622, 0.1258, 0.5565], ["Sc", 0.2015, 0.0602, 0.6176], ["O", 0.8168, 0.7419, 0.7983], ["O", 0.3845, 0.3907, 0.4463], ["O", 0.0827, 0.6848, 0.643], ["O", 0.0067, 0.6666, 0.963], ["Sc", 0.1773, 0.5345, 0.6657], ["O", 0.2224, 0.526, 0.7931], ["O", 0.2668, 0.4438, 0.6198], ["O", 0.8787, 0.8804, 0.4494], ["O", 0.2558, 0.3929, 0.7064], ["O", 0.7349, 0.4216, 0.5363], ["O", 0.4869, 0.2065, 0.6299], ["O", 0.4914, 0.6049, 0.7297], ["Sc", 0.6799, 0.5847, 0.902], ["Si", 0.3374, 0.2262, 0.5263], ["Sc", 0.0458, 0.1415, 0.5415], ["O", 0.5098, 0.8337, 0.9569], ["Sc", 0.2822, 0.3462, 0.8251], ["O", 0.938, 0.4861, 0.7848], ["Sc", 0.1329, 0.8094, 0.6894], ["O", 0.7829, 0.2113, 0.4834], ["O", 0.0099, 0.0394, 0.4832], ["O", 0.1209, 0.1377, 0.9835], ["Sc", 0.0792, 0.8157, 0.5934], ["Sc", 0.8983, 0.6156, 0.6559], ["O", 0.6848, 0.0078, 0.9565], ["O", 0.5123, 0.8513, 0.8066], ["Si", 0.1531, 0.2917, 0.6929], ["O", 0.1892, 0.4984, 0.9522], ["Sc", 0.0725, 0.6165, 0.7629], ["Sc", 0.7395, 0.8505, 0.9195], ["Si", 0.2812, 0.0532, 0.7163], ["Sc", 0.4186, 0.359, 0.6043], ["Si", 0.4982, 0.1413, 0.852], ["Sc", 0.0091, 0.4986, 0.9381], ["O", 0.2203, 0.1568, 0.6806], ["O", 0.0159, 0.5371, 0.7053], ["O", 0.8583, 0.2067, 0.7734], ["O", 0.2405, 0.2279, 0.5661], ["Sc", 0.5801, 0.7543, 0.498], ["O", 0.8596, 0.5929, 0.5952], ["Sc", 0.5681, 0.0219, 0.5105], ["Sc", 0.9137, 0.4891, 0.5401], ["O", 0.4799, 0.8629, 0.5416]]}, "structure_after_r2scan": {"lattice_angstrom": [[10.99, 0.0, 0.0], [0.0, 10.99, 0.0], [0.0, 0.0, 31.822]], "sites_fractional": [["Si", 0.973, 0.9812, 0.4349], ["Si", 0.2795, 0.2784, 0.4329], ["Si", 0.0145, 0.5249, 0.4355], ["Si", 0.2314, 0.7208, 0.4402], ["Si", 0.5162, 0.9928, 0.4203], ["Si", 0.7205, 0.1986, 0.4363], ["Si", 0.4811, 0.4919, 0.4334], ["Si", 0.7782, 0.7648, 0.4257], ["Ge", 0.118, 0.3714, 0.394], ["Si", 0.3754, 0.1268, 0.3895], ["Ge", 0.1263, 0.8714, 0.3963], ["Si", 0.3746, 0.6311, 0.3913], ["Ge", 0.6283, 0.369, 0.3966], ["Si", 0.8721, 0.1212, 0.3904], ["Ge", 0.6377, 0.8664, 0.3807], ["Si", 0.8904, 0.6277, 0.3868], ["Si", 0.9979, 0.2483, 0.3472], ["Ge", 0.2479, 0.9997, 0.3473], ["Si", 0.0065, 0.7548, 0.345], ["Ge", 0.248, 0.5002, 0.3472], ["Si", 0.5026, 0.2518, 0.3468], ["Ge", 0.7573, 0.0049, 0.3416], ["Si", 0.4963, 0.7456, 0.3442], ["Ge", 0.7522, 0.4982, 0.348], ["Si", 0.1236, 0.1264, 0.3022], ["Si", 0.3764, 0.3736, 0.3022], ["Si", 0.1236, 0.6264, 0.3022], ["Si", 0.3764, 0.8736, 0.3022], ["Si", 0.6236, 0.1264, 0.3022], ["Si", 0.8764, 0.3736, 0.3022], ["Si", 0.6236, 0.6264, 0.3022], ["Si", 0.8764, 0.8736, 0.3022], ["Si", 0.9986, 0.0014, 0.26], ["Si", 0.2514, 0.2486, 0.26], ["Si", 0.9986, 0.5014, 0.26], ["Si", 0.2514, 0.7486, 0.26], ["Si", 0.4986, 0.0014, 0.26], ["Si", 0.7514, 0.2486, 0.26], ["Si", 0.4986, 0.5014, 0.26], ["Si", 0.7514, 0.7486, 0.26], ["Ge", 0.1236, 0.3736, 0.2168], ["Si", 0.3764, 0.1264, 0.2168], ["Ge", 0.1236, 0.8736, 0.2168], ["Si", 0.3764, 0.6264, 0.2168], ["Ge", 0.6236, 0.3736, 0.2168], ["Si", 0.8764, 0.1264, 0.2168], ["Ge", 0.6236, 0.8736, 0.2168], ["Si", 0.8764, 0.6264, 0.2168], ["Si", 0.9986, 0.2486, 0.1727], ["Ge", 0.2514, 0.0014, 0.1727], ["Si", 0.9986, 0.7486, 0.1727], ["Ge", 0.2514, 0.5014, 0.1727], ["Si", 0.4986, 0.2486, 0.1727], ["Ge", 0.7514, 0.0014, 0.1727], ["Si", 0.4986, 0.7486, 0.1727], ["Ge", 0.7514, 0.5014, 0.1727], ["Si", 0.1236, 0.1264, 0.1295], ["Si", 0.3764, 0.3736, 0.1295], ["Si", 0.1236, 0.6264, 0.1295], ["Si", 0.3764, 0.8736, 0.1295], ["Si", 0.6236, 0.1264, 0.1295], ["Si", 0.8764, 0.3736, 0.1295], ["Si", 0.6236, 0.6264, 0.1295], ["Si", 0.8764, 0.8736, 0.1295], ["Si", 0.9988, 0.0, 0.0856], ["Si", 0.2495, 0.2521, 0.0903], ["Si", 0.9977, 0.5017, 0.0872], ["Si", 0.2492, 0.7512, 0.0832], ["Si", 0.4976, 0.0018, 0.0872], ["Si", 0.7502, 0.2495, 0.0848], ["Si", 0.4968, 0.5041, 0.0847], ["Si", 0.7492, 0.7483, 0.09], ["Ge", 0.1221, 0.3694, 0.0467], ["Si", 0.3708, 0.1324, 0.0471], ["Ge", 0.1131, 0.87, 0.0382], ["Si", 0.3798, 0.6332, 0.0375], ["Ge", 0.6182, 0.3714, 0.0403], ["Si", 0.8822, 0.131, 0.0412], ["Ge", 0.6219, 0.8666, 0.0466], ["Si", 0.8703, 0.6291, 0.0463], ["Si", 0.0243, 0.2375, 0.9981], ["Ge", 0.2303, 0.0283, 0.0022], ["Si", 0.9613, 0.7575, 0.9973], ["Ge", 0.2551, 0.4841, 0.0007], ["Si", 0.4673, 0.2669, 0.9999], ["Ge", 0.763, 0.9803, 0.0039], ["Si", 0.5298, 0.7397, 0.9944], ["Ge", 0.736, 0.5196, 0.9992], ["O", 0.0779, 0.9066, 0.6411], ["Sc", 0.7564, 0.2322, 0.5451], ["Sc", 0.6866, 0.8881, 0.6701], ["Sc", 0.8835, 0.8683, 0.7681], ["O", 0.773, 0.2616, 0.6088], ["O", 0.4702, 0.0059, 0.881], ["O", 0.3745, 0.3741, 0.9811], ["O", 0.3464, 0.9714, 0.5996], ["Sc", 0.8894, 0.6165, 0.8416], ["Sc", 0.8567, 0.9257, 0.5176], ["O", 0.9389, 0.4965, 0.477], ["O", 0.1715, 0.0374, 0.7541], ["O", 0.7625, 0.4874, 0.69], ["O", 0.0677, 0.3411, 0.6544], ["O", 0.2893, 0.7239, 0.868], ["Sc", 0.5783, 0.5112, 0.6798], ["O", 0.2741, 0.8944, 0.6969], ["O", 0.7098, 0.6957, 0.4626], ["O", 0.7912, 0.4812, 0.948], ["O", 0.6018, 0.8462, 0.6137], ["O", 0.5611, 0.4211, 0.6221], ["O", 0.5039, 0.2036, 0.9553], ["O", 0.7977, 0.7512, 0.6519], ["O", 0.6285, 0.179, 0.8607], ["Si", 0.7824, 0.1225, 0.7287], ["O", 0.1347, 0.6079, 0.4495], ["Sc", 0.4008, 0.3618, 0.9127], ["O", 0.3937, 0.3453, 0.7798], ["O", 0.0487, 0.6732, 0.8196], ["Sc", 0.7949, 0.0746, 0.8328], ["O", 0.1026, 0.2583, 0.8204], ["O", 0.0434, 0.254, 0.7294], ["Sc", 0.889, 0.3836, 0.7258], ["O", 0.3889, 0.229, 0.8671], ["Sc", 0.6759, 0.8106, 0.8298], ["O", 0.3702, 0.0766, 0.5168], ["Sc", 0.4874, 0.2265, 0.7458], ["O", 0.0047, 0.7634, 0.7354], ["O", 0.2375, 0.7467, 0.5733], ["O", 0.8573, 0.8557, 0.9781], ["O", 0.022, 0.493, 0.8759], ["O", 0.5449, 0.3433, 0.7022], ["O", 0.8596, 0.2268, 0.8639], ["O", 0.6059, 0.0962, 0.4454], ["O", 0.4814, 0.9006, 0.4586], ["O", 0.2325, 0.6377, 0.7101], ["Sc", 0.0404, 0.1322, 0.7799], ["Sc", 0.6339, 0.2549, 0.6517], ["O", 0.9033, 0.8017, 0.5597], ["O", 0.0907, 0.5081, 0.5559], ["O", 0.2935, 0.4446, 0.8724], ["Sc", 0.9563, 0.3587, 0.8379], ["O", 0.7109, 0.952, 0.79], ["O", 0.8311, 0.985, 0.7159], ["O", 0.6355, 0.1186, 0.734], ["O", 0.7498, 0.9357, 0.8713], ["Sc", 0.4612, 0.7235, 0.5898], ["O", 0.3981, 0.5615, 0.5606], ["Sc", 0.2929, 0.9055, 0.539], ["O", 0.6124, 0.658, 0.5534], ["O", 0.9587, 0.3012, 0.5468], ["O", 0.5896, 0.7335, 0.8832], ["O", 0.7744, 0.4645, 0.8612], ["Sc", 0.4897, 0.0173, 0.9446], ["Sc", 0.8632, 0.1259, 0.6267], ["O", 0.1236, 0.9637, 0.5596], ["Sc", 0.1037, 0.3423, 0.5903], ["Sc", 0.5411, 0.9637, 0.7641], ["Sc", 0.7531, 0.7312, 0.5883], ["Sc", 0.718, 0.3144, 0.8909], ["Sc", 0.3345, 0.4869, 0.7464], ["O", 0.8147, 0.6961, 0.8924], ["O", 0.4001, 0.077, 0.7257], ["O", 0.4662, 0.6591, 0.6495], ["Sc", 0.5591, 0.4843, 0.5372], ["O", 0.8643, 0.0677, 0.5589], ["O", 0.4237, 0.3153, 0.5378], ["O", 0.9478, 0.9943, 0.8069], ["O", 0.3199, 0.9969, 0.9585], ["O", 0.4794, 0.1064, 0.8024], ["O", 0.6863, 0.8905, 0.5132], ["Sc", 0.2377, 0.601, 0.5369], ["O", 0.2403, 0.2427, 0.4813], ["O", 0.5536, 0.854, 0.7118], ["O", 0.2689, 0.7527, 0.489], ["O", 0.5657, 0.4225, 0.9053], ["O", 0.813, 0.2204, 0.6908], ["O", 0.6311, 0.6383, 0.9749], ["Sc", 0.43, 0.8181, 0.8674], ["Sc", 0.4128, 0.7369, 0.7009], ["Sc", 0.186, 0.592, 0.8533], ["O", 0.9737, 0.323, 0.9616], ["O", 0.5122, 0.5543, 0.479], ["O", 0.6853, 0.056, 0.6432], ["Sc", 0.5275, 0.0286, 0.6039], ["O", 0.0401, 0.1536, 0.6073], ["O", 0.6075, 0.1143, 0.5546], ["Sc", 0.1838, 0.0388, 0.6174], ["O", 0.8049, 0.7245, 0.799], ["O", 0.3772, 0.3873, 0.4423], ["O", 0.0666, 0.6641, 0.6425], ["O", 0.0031, 0.6666, 0.9614], ["Sc", 0.1635, 0.5153, 0.6653], ["O", 0.2112, 0.5083, 0.793], ["O", 0.2524, 0.428, 0.6179], ["O", 0.8693, 0.8725, 0.4477], ["O", 0.2446, 0.3731, 0.7052], ["O", 0.7218, 0.4105, 0.5348], ["O", 0.4741, 0.1921, 0.6278], ["O", 0.4761, 0.587, 0.7287], ["Sc", 0.6754, 0.5735, 0.9044], ["Si", 0.3218, 0.2148, 0.5239], ["Sc", 0.0312, 0.1263, 0.5411], ["O", 0.5079, 0.8288, 0.9547], ["Sc", 0.2723, 0.3309, 0.8257], ["O", 0.9292, 0.4645, 0.785], ["Sc", 0.1169, 0.7891, 0.6891], ["O", 0.7758, 0.2051, 0.4824], ["O", 0.9982, 0.0278, 0.4832], ["O", 0.1215, 0.1367, 0.9817], ["Sc", 0.064, 0.7941, 0.5923], ["Sc", 0.8837, 0.5928, 0.6568], ["O", 0.6829, 0.0049, 0.9559], ["O", 0.5007, 0.8375, 0.8093], ["Si", 0.1409, 0.2724, 0.6923], ["O", 0.1849, 0.4955, 0.9519], ["Sc", 0.0595, 0.5955, 0.7631], ["Sc", 0.7307, 0.8411, 0.9211], ["Si", 0.2645, 0.0331, 0.7158], ["Sc", 0.4076, 0.3478, 0.6032], ["Si", 0.4908, 0.1293, 0.8521], ["Sc", 0.0038, 0.4944, 0.9395], ["O", 0.2054, 0.1365, 0.6799], ["O", 0.0034, 0.5132, 0.7052], ["O", 0.8443, 0.1846, 0.7709], ["O", 0.2181, 0.2149, 0.5613], ["Sc", 0.5685, 0.7484, 0.4959], ["O", 0.8485, 0.5739, 0.5953], ["Sc", 0.5511, 0.0138, 0.5083], ["Sc", 0.9033, 0.475, 0.5379], ["O", 0.4678, 0.8539, 0.5401]]}, "definitions": "The barrier for holes is the channel's valence edge less the insulator's, and that for electrons is the insulator's conduction edge less the channel's. By our own rule, the glass's valence edge passes over one filled level for every 20 anions, which in oxides usually puts it 0.2 to 0.7 eV under the highest, and with nitrogen can put it further. Its conduction edge passes over up to as many empty levels that are spread over fewer than ten atoms.", "run_times": ["r²SCAN and HSE06 on the channel's crystal in our DFT code (8 atoms): 120 s on 16 vCPUs (Intel Xeon).", "melt, quench and vibrations of the glass with PET-MAD, 6 runs (107 atoms): 1,843 to 2,151 s each on 4 vCPUs (AMD EPYC).", "r²SCAN relaxation of the glass in our DFT code, 6 runs (107 atoms): 164 to 900 s each on 16 vCPUs (AMD EPYC, Intel Xeon).", "levels of the glass in our DFT code, once with HSE06 and twice with dielectric-dependent PBE0, 6 runs (107 atoms): 231 to 603 s each on 16 vCPUs (AMD EPYC, Intel Xeon).", "melt and quench of the insulator on the channel with PET-MAD, 10 runs (229 atoms): 1,013 to 1,483 s each on 16 vCPUs (AMD EPYC, Intel Xeon).", "r²SCAN relaxation of the stack in our DFT code, 10 runs (229 atoms): 141 to 618 s each on 16 vCPUs (AMD EPYC, Intel Xeon)."]}